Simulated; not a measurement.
{"material": "amorphous SiO₂/largely crystalline HfO₂ with an oxide layer of 75% Ta and 25% Pr", "family": "dipole layers between amorphous silica and largely crystalline hafnia", "design": {"dopant": "Pr", "codopant": "Ta", "share": 75}, "added_cations_1e14_per_cm2": {"Pr": 1.81, "Ta": 5.44}, "method": "Learned potentials made this structure. NEP89 quenched the two films, and PET-MAD relaxed them, and then, with every mass set to 25 u, melted the middle of the stack at 5000 K, held it at 3200 K for 4.5 ps, cooled it to 1400 K in 9 ps and then to 100 K, and relaxed it. r²SCAN in our DFT code at 500 eV (PAW, Γ point, dipole correction) then relaxed it for up to 12 steps, towards 0.12 eV/Å. Atoms tagged 0 stayed where the potentials put them, and those tagged 2 moved as one body. The undoped stacks' and crystalline oxides' values were calculated beforehand in our DFT code, with the same PAW files. A threshold shift is the vacuum step of a blank, which is the same stack with a layer of HfO₂, less this stack's. The learned potential is poor for open 4f shells, so it melted La in place of Pr, and only the DFT relaxation tells the two apart. There Pr is trivalent, with its 4f electrons held in the core, so their levels are left out of the gap.", "check_against_measurements": "This method missed its check: for six elements, differences between mean shifts were 0.32 V off, where 0.25 was allowed and predicting no change gives 0.44. That supports a large change's direction, and not its size. The other quantities are unchecked. No measured shift was compared for Pr.", "limits": "There is no silicon channel, gate metal or fixed charge, and the layer was put at the interface by hand. The potentials have no explicit long-range electrostatics. PET-MAD's energies favour large dipoles more than r²SCAN's do, so it probably exaggerates differences between layers. The slab's free faces can set its gap. The melt's height is fixed by an assumed volume for each oxide, which the added thickness mostly repeats.", "note": "This is one small glass. Its step scatters from glass to glass by 0.6 to 1.2 V, depending on the layer, so only the mean of many is a prediction. A state's shares are as our DFT code divides it among the atoms, and another division would give other shares.", "caution": "Some of these results are doubtful; see the notes after them.", "zero_of_the_shifts": "The blank only adds HfO₂ to HfO₂, which should shift nothing, yet its vacuum step lies 0.26 ± 0.05 V from that of the stack with no layer, for an unknown cause. So the zero of these shifts is unsure by about that much, and those from the blank were mostly more negative than the measured ones. This layer's mean shift is negative from the blank and positive from the stack with no layer, so the calculation doesn't show which way it moves a threshold.", "threshold_shift_of_all_cells_V": {"mean": -0.26, "standard_error": 0.074, "cells": 127, "mean_from_the_stack_with_no_layer": 0.009}, "r2SCAN": {"vacuum_step_hafnia_less_silica_eV": -0.862, "slab_gap_eV": 3.616, "highest_filled_state_shares": {"Si": 0.0, "O": 0.94, "Hf": 0.06, "Ta": 0.0, "Pr": 0.0}, "lowest_empty_state_shares": {"Si": 0.02, "O": 0.38, "Hf": 0.14, "Ta": 0.44, "Pr": 0.02}, "threshold_shift_V": -0.298, "largest_force_left_eV_per_angstrom": 0.035, "dopants": {"Pr": {"effective_coordination_number": 5.42, "oxygen_bond_angstrom": 2.421, "share_of_its_oxygens_on_Si": 0.69, "share_of_its_oxygens_on_Hf": 0.23}, "Ta": {"effective_coordination_number": 5.12, "oxygen_bond_angstrom": 1.956, "share_of_its_oxygens_on_Si": 0.29, "share_of_its_oxygens_on_Hf": 0.61}}, "Si_O_Si_bridges": 40, "oxygens_on_one_Si": 15, "O_O_bonds": 0}, "structure_from_the_learned_potentials": {"cell_angstrom": [10.5, 10.5, 30.0], "elements": "Si Si O O Si O Si O Si Si O O O O O O Si O O Si O O Si O O O O O Si O O O O Si O O Si Si O O Si O Si Si O O Si Si O O O O O O Si O O O O O O O Si O O Si O Si Si O O Si O O O O O O Hf O Hf O O O Hf O O O O O O O Hf O O Hf O O O Hf O Hf Hf Hf Hf O Hf O Hf Hf O Hf O O O O O Hf O O Hf Hf O O Hf Hf O O O O O O O O O Hf Hf O O O Hf O Hf Hf O O Ta O O O O Ta O Ta O O O O O O Pr O O O Ta O Ta Pr Ta O", "tags": "01010000111000011101111001001111111001100001110001010110001110011110111022211112211121111122122211112122122121122121211221212111121112221121111211111111111111111111111111", "positions_angstrom": [[4.026, 0.804, 6.141], [8.988, 6.773, 15.259], [7.85, 9.579, 5.295], [8.059, 6.156, 9.83], [6.425, 9.243, 6.053], [7.815, 1.216, 8.509], [9.622, 6.257, 5.97], [5.628, 2.714, 8.788], [4.698, 7.739, 10.829], [2.753, 2.501, 10.715], [0.253, 9.691, 13.713], [0.784, 2.546, 5.45], [5.471, 4.987, 5.501], [0.204, 5.222, 5.27], [9.85, 6.064, 7.589], [5.927, 7.667, 9.776], [6.876, 2.001, 9.572], [2.026, 9.747, 9.345], [6.724, 6.075, 7.562], [6.601, 6.29, 9.159], [10.206, 4.119, 9.42], [3.493, 3.824, 10.131], [0.666, 9.032, 15.116], [9.876, 7.841, 5.623], [8.093, 5.905, 5.461], [4.115, 9.416, 10.978], [2.8, 4.302, 5.389], [1.184, 4.244, 7.463], [8.421, 6.227, 11.422], [10.006, 2.425, 11.618], [1.204, 6.301, 9.436], [1.951, 1.878, 9.424], [6.326, 0.845, 10.609], [4.696, 4.022, 9.078], [5.654, 5.124, 9.728], [3.598, 0.368, 7.674], [8.024, 10.09, 8.418], [2.043, 6.641, 10.786], [4.732, 7.282, 12.333], [4.524, 2.376, 5.985], [1.084, 0.961, 5.753], [5.212, 10.276, 5.669], [9.383, 9.387, 5.865], [8.284, 9.094, 11.45], [1.795, 5.632, 11.986], [3.903, 1.396, 10.907], [1.238, 4.073, 5.851], [2.177, 0.593, 8.463], [4.113, 4.438, 7.642], [6.897, 8.948, 12.256], [6.049, 7.687, 5.654], [3.505, 6.924, 10.114], [2.629, 0.649, 5.273], [8.26, 9.428, 9.863], [9.351, 3.583, 10.67], [6.734, 9.429, 7.655], [9.28, 9.691, 7.47], [1.032, 0.646, 7.341], [7.842, 3.1, 10.287], [2.004, 2.787, 12.097], [1.704, 8.134, 11.379], [10.432, 10.447, 5.172], [4.257, 4.004, 6.085], [9.396, 4.909, 11.691], [7.146, 5.997, 12.328], [2.334, 9.513, 10.894], [1.663, 0.183, 11.761], [0.467, 5.274, 8.483], [5.017, 0.436, 11.5], [9.13, 7.688, 11.633], [9.04, 2.836, 16.348], [6.55, 6.152, 5.968], [5.533, 9.851, 24.016], [7.998, 8.432, 22.674], [2.983, 9.975, 24.129], [6.218, 3.161, 19.732], [6.67, 3.62, 16.735], [0.226, 1.232, 22.092], [2.301, 3.171, 18.267], [0.006, 10.002, 24.172], [9.834, 1.428, 23.82], [7.919, 7.669, 14.462], [0.203, 8.33, 22.074], [3.848, 6.799, 17.222], [9.601, 4.765, 23.687], [1.465, 6.72, 20.471], [9.291, 8.316, 18.201], [9.55, 6.545, 19.964], [8.49, 4.663, 18.796], [0.216, 4.779, 21.978], [3.094, 6.632, 24.057], [8.022, 4.58, 22.503], [5.426, 1.271, 19.911], [0.598, 3.091, 23.966], [8.467, 6.458, 24.147], [6.754, 10.036, 22.446], [5.533, 8.307, 21.991], [1.578, 2.806, 16.26], [9.047, 2.667, 20.238], [6.12, 6.997, 13.716], [5.562, 1.376, 22.211], [5.52, 8.342, 19.991], [4.237, 8.314, 23.568], [1.927, 3.087, 22.44], [0.116, 8.334, 19.852], [2.75, 8.341, 22.154], [1.639, 10.038, 22.523], [1.233, 5.052, 18.416], [4.289, 1.128, 23.82], [0.0, 1.31, 19.87], [3.832, 4.012, 16.745], [9.66, 8.107, 23.724], [0.407, 6.518, 24.028], [5.443, 5.008, 22.022], [2.828, 4.879, 22.213], [3.574, 4.523, 19.297], [5.815, 1.818, 24.828], [5.375, 5.008, 19.98], [0.083, 2.958, 18.325], [8.685, 3.038, 24.528], [6.963, 6.406, 22.63], [10.277, 4.523, 19.853], [8.073, 0.948, 23.099], [1.444, 10.112, 20.398], [4.357, 5.015, 23.722], [8.028, 6.646, 18.575], [9.284, 1.026, 18.046], [4.25, 9.911, 19.957], [6.685, 10.123, 20.473], [3.514, 3.092, 23.891], [9.389, 10.026, 19.965], [6.838, 6.601, 20.456], [0.479, 10.271, 16.156], [5.586, 6.844, 24.004], [2.767, 1.223, 22.299], [1.721, 6.542, 22.459], [8.003, 2.762, 18.354], [3.733, 1.672, 18.89], [6.046, 4.371, 24.508], [1.386, 1.072, 18.165], [2.736, 10.169, 18.687], [4.222, 6.858, 20.007], [2.609, 6.428, 18.862], [6.875, 2.885, 23.589], [1.425, 2.967, 20.368], [5.2, 0.476, 13.05], [7.846, 3.863, 15.182], [6.775, 1.012, 18.415], [1.718, 8.331, 18.487], [7.544, 2.514, 14.056], [8.966, 10.452, 12.145], [0.154, 1.679, 16.553], [2.243, 8.567, 15.036], [5.159, 5.18, 16.466], [9.26, 5.235, 14.564], [5.402, 8.758, 14.862], [6.754, 8.415, 18.397], [7.966, 10.023, 16.382], [8.359, 6.263, 16.644], [4.464, 6.416, 14.99], [0.856, 4.235, 13.357], [6.024, 5.708, 18.118], [10.378, 7.625, 15.381], [6.411, 5.154, 14.824], [0.109, 0.821, 12.688], [0.066, 1.791, 14.297], [8.092, 9.896, 18.182], [7.082, 10.433, 14.197], [3.898, 8.199, 15.831], [3.887, 9.532, 17.144]]}, "structure_after_r2SCAN": {"cell_angstrom": [10.5, 10.5, 30.0], "elements": "Si Si O O Si O Si O Si Si O O O O O O Si O O Si O O Si O O O O O Si O O O O Si O O Si Si O O Si O Si Si O O Si Si O O O O O O Si O O O O O O O Si O O Si O Si Si O O Si O O O O O O Hf O Hf O O O Hf O O O O O O O Hf O O Hf O O O Hf O Hf Hf Hf Hf O Hf O Hf Hf O Hf O O O O O Hf O O Hf Hf O O Hf Hf O O O O O O O O O Hf Hf O O O Hf O Hf Hf O O Ta O O O O Ta O Ta O O O O O O Pr O O O Ta O Ta Pr Ta O", "tags": "01010000111000011101111001001111111001100001110001010110001110011110111022211112211121111122122211112122122121122121211221212111121112221121111211111111111111111111111111", "positions_angstrom": [[4.026, 0.804, 6.141], [9.296, 7.067, 15.211], [7.85, 9.579, 5.295], [8.104, 6.183, 9.788], [6.425, 9.243, 6.053], [7.815, 1.216, 8.509], [9.622, 6.257, 5.97], [5.628, 2.714, 8.788], [4.781, 7.804, 10.816], [2.767, 2.5, 10.705], [0.445, 9.958, 13.745], [0.784, 2.546, 5.45], [5.471, 4.987, 5.501], [0.204, 5.222, 5.27], [9.85, 6.064, 7.589], [5.998, 7.697, 9.759], [6.894, 2.026, 9.558], [2.044, 9.737, 9.332], [6.724, 6.075, 7.562], [6.625, 6.299, 9.155], [10.217, 4.129, 9.42], [3.476, 3.844, 10.128], [0.957, 9.331, 15.13], [9.876, 7.841, 5.623], [8.093, 5.905, 5.461], [4.19, 9.479, 10.934], [2.8, 4.302, 5.389], [1.184, 4.244, 7.463], [8.513, 6.346, 11.358], [9.961, 2.561, 11.686], [1.269, 6.286, 9.408], [1.971, 1.869, 9.425], [6.378, 0.873, 10.601], [4.702, 4.029, 9.082], [5.665, 5.138, 9.726], [3.598, 0.368, 7.674], [8.024, 10.09, 8.418], [2.129, 6.64, 10.744], [4.888, 7.448, 12.34], [4.524, 2.376, 5.985], [1.084, 0.961, 5.753], [5.212, 10.276, 5.669], [9.383, 9.387, 5.865], [8.494, 9.209, 11.448], [1.952, 5.602, 11.92], [3.982, 1.496, 10.944], [1.238, 4.073, 5.851], [2.177, 0.593, 8.463], [4.113, 4.438, 7.642], [7.122, 9.073, 12.291], [6.049, 7.687, 5.654], [3.594, 6.972, 10.109], [2.629, 0.649, 5.273], [8.312, 9.472, 9.864], [9.331, 3.65, 10.668], [6.734, 9.429, 7.655], [9.28, 9.691, 7.47], [1.032, 0.646, 7.341], [7.84, 3.156, 10.256], [1.898, 2.649, 12.055], [1.777, 8.12, 11.36], [10.432, 10.447, 5.172], [4.257, 4.004, 6.085], [9.439, 5.003, 11.654], [7.258, 6.17, 12.293], [2.416, 9.49, 10.865], [1.846, 0.173, 11.753], [0.467, 5.274, 8.483], [5.076, 0.505, 11.509], [9.292, 7.766, 11.546], [9.439, 3.224, 16.281], [6.55, 6.152, 5.968], [5.946, 10.26, 23.977], [8.412, 8.841, 22.634], [3.396, 10.384, 24.09], [6.621, 3.534, 19.696], [7.017, 3.944, 16.769], [0.638, 1.641, 22.05], [2.698, 3.538, 18.214], [0.419, 10.412, 24.133], [10.248, 1.837, 23.78], [8.229, 7.94, 14.392], [0.609, 8.723, 22.032], [4.228, 7.167, 17.199], [10.015, 5.175, 23.647], [1.877, 7.124, 20.436], [9.691, 8.69, 18.126], [9.973, 6.932, 19.903], [8.897, 5.04, 18.773], [0.632, 5.18, 21.933], [3.508, 7.041, 24.018], [8.436, 4.989, 22.463], [5.829, 1.647, 19.861], [1.012, 3.5, 23.926], [8.881, 6.867, 24.108], [7.168, 10.445, 22.407], [5.942, 8.706, 21.957], [1.952, 3.129, 16.2], [9.445, 3.029, 20.202], [6.383, 7.304, 13.666], [5.976, 1.785, 22.171], [5.938, 8.734, 19.962], [4.651, 8.723, 23.528], [2.341, 3.496, 22.401], [0.516, 8.721, 19.8], [3.164, 8.75, 22.114], [2.052, 10.447, 22.484], [1.648, 5.415, 18.395], [4.703, 1.537, 23.781], [0.409, 1.681, 19.832], [4.198, 4.353, 16.728], [10.073, 8.516, 23.685], [0.821, 6.927, 23.989], [5.864, 5.398, 21.982], [3.241, 5.288, 22.173], [3.99, 4.899, 19.268], [6.229, 2.227, 24.788], [5.784, 5.389, 19.944], [0.46, 3.328, 18.279], [9.098, 3.447, 24.489], [7.377, 6.815, 22.59], [10.688, 4.902, 19.813], [8.487, 1.357, 23.059], [1.856, 10.505, 20.359], [4.77, 5.424, 23.682], [8.43, 7.024, 18.537], [9.67, 1.402, 17.985], [4.66, 10.289, 19.886], [7.078, 10.512, 20.443], [3.927, 3.501, 23.851], [9.798, 10.403, 19.899], [7.254, 6.998, 20.413], [0.816, 10.578, 16.165], [6.0, 7.253, 23.964], [3.181, 1.632, 22.259], [2.134, 6.951, 22.419], [8.407, 3.139, 18.352], [4.123, 2.046, 18.845], [6.459, 4.78, 24.468], [1.769, 1.436, 18.116], [3.133, 10.551, 18.645], [4.64, 7.246, 19.963], [3.016, 6.805, 18.854], [7.288, 3.294, 23.549], [1.83, 3.354, 20.317], [5.328, 0.573, 13.042], [8.101, 4.128, 15.195], [7.182, 1.373, 18.385], [2.114, 8.707, 18.451], [7.771, 2.729, 14.118], [9.223, 10.557, 12.085], [0.525, 2.017, 16.503], [2.54, 8.892, 15.008], [5.493, 5.562, 16.47], [9.522, 5.523, 14.513], [5.743, 9.074, 14.842], [7.156, 8.808, 18.352], [8.314, 10.394, 16.28], [8.693, 6.587, 16.613], [4.782, 6.763, 14.978], [0.78, 4.346, 13.275], [6.418, 6.094, 18.087], [10.688, 7.91, 15.377], [6.72, 5.481, 14.846], [0.387, 1.033, 12.648], [0.357, 2.029, 14.271], [8.498, 10.261, 18.071], [7.356, 10.698, 14.09], [4.216, 8.554, 15.79], [4.24, 9.893, 17.089]]}, "notes_on_the_results": {"known_limit": "Where our DFT code holds a lanthanide's 4f shell in the core, it uses pslibrary's PAW files with an added f projector. That projector was set by agreement with VASP, so a repeat in VASP isn't wholly independent. "}, "run_times": ["melt and quench of 2 cells with the learned potential PET-MAD, 64 runs (170 atoms): 3,091 to 5,997 s each on 4 vCPUs (AMD EPYC, Intel Xeon).", "r²SCAN relaxation in our DFT code, 128 runs (170 atoms): 136 to 836 s each on 16 vCPUs (AMD EPYC, Intel Xeon).", "HSE06 single point in our DFT code, 4 runs (170 atoms): 491 to 578 s each on 16 vCPUs (AMD EPYC)."]}